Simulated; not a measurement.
{"formula": "Fe5O3F7", "space_group": "C2", "property": "band gap", "method": {"name": "HSE06, without phonons or spin–orbit coupling", "program": "dft", "known_error": "In our tests on 44 magnetic insulators of 3d metals, HSE06 missed the measured gap, mostly an edge of absorption, by 0.7 eV on average, and was usually too wide."}, "notes": ["Coordinates of k are in the reciprocal axes of the conventional cell.", "The remaining notes are on the crystal's structure and ground state.", "r²SCAN+U can choose the wrong magnetic order, or give one to a crystal that really has none."], "values": {"band_gap_eV": 1.4, "gap_type": "direct", "valence_top_at": "zone-boundary point k = (0, 1, 0)", "conduction_bottom_at": "zone-boundary point k = (0, 1, 0)", "least_direct_gap_eV": 1.4, "sizes_of_the_largest_moments_within_atomic_spheres_μB": {"Fe": 4.01, "O": 0.27}}, "structure": {"cell": {"a": 6.592, "b": 6.731, "c": 15.509, "beta": 90.25}, "sites": [["Fe", "2a", 0, 0, 0], ["Fe", "2b", 0, 0.526, 0.5], ["Fe", "4c", 0.0014, 0.0028, 0.8005], ["Fe", "4c", 0.0011, 0.976, 0.394], ["Fe", "4c", 0.0358, 0.5087, 0.6937], ["Fe", "4c", 0.0366, 0.4998, 0.1014], ["O", "4c", 0.0061, 0.6874, 0.5999], ["O", "4c", 0.173, 0.0008, 0.9007], ["O", "4c", 0.1889, 1.0003, 0.2901], ["F", "2a", 0, 0.2955, 0], ["F", "2a", 0, 0.7048, 0], ["F", "4c", 0.0048, 0.3015, 0.7941], ["F", "4c", 0.0045, 0.7014, 0.7955], ["F", "4c", 0.0073, 0.2972, 0.5993], ["F", "4c", 0.203, 0.9912, 0.501], ["F", "4c", 0.2148, 0.001, 0.0991], ["F", "4c", 0.2204, 0.9984, 0.71]], "relaxed_in": "r²SCAN+U (U = 2.5 eV on Fe)", "starting_structure": "a calculated one from the Materials Project"}, "ground_state": {"method": "r²SCAN+U", "program": "dft", "energy_above_hull_meV_per_atom": 43, "band_gap_eV": 0.88, "magnetic_order": "ferrimagnetic"}, "notes_on_the_results": {"notes": ["Both edges belong to the spin of the negative moments.", "The conduction bands are as low at the zone-boundary point k = (0, 1, 0.5), to within 0.01 eV."]}, "run_times": {"this_property": ["HSE06 single point with band energies (30 atoms, 30 k-points, bands at 4 k-points, spin-polarised): 3.4 min on 16 vCPUs (AMD EPYC)."]}}